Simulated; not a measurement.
{"capacitor": "A film of polar (Pca2₁) Hf₀.₅Zr₀.₅O₂ (001), 8 cation planes thick, at the polar bulk's lattice, between Ti-ended TiN(111) electrodes, with 1 O removed for each outermost cation at the top face", "model": "It's a periodic stack at 0 K, which starts as one domain with abrupt, coherent interfaces, though the search may move their outermost anions. One slab of the electrode joins the film's top to the next image's bottom, which shorts the capacitor. The cell's area is 79.2 Å², each plane has 6 of the film's cations, and the electrodes are strained onto it. The alloy is one ordered arrangement, with the same composition in every layer, so its gap can differ from a random alloy's. Unless a change is named, the film starts stoichiometric, with each face ending in half of a plane of O, one for each outermost cation. Polarisation is counted from the cubic fluorite's, with every O kept between its two planes of cations.", "method": "Plane-wave PAW DFT in VASP 6.6.1 at 520 eV, with 2 irreducible k-points, Gaussian smearing of 0.15 eV and no spin. For each face the learned potential PET-MAD proposed structures, from a basin-hopping search of the registry and the outermost atoms' places, at one orientation of the electrode. Where it found several low ones, they were ranked by three DFT steps each, in a film of 6 cation planes whose middle was held as in the bulk. The whole stack's atoms and its third cell vector were then relaxed in r²SCAN+rVV10, with PET-MAD proposing the steps. Every other method is a single point on that structure. A barrier is the distance from the Fermi level to the film's band edge, extrapolated to its outermost cations along the straight line of the electrostatic potential at its middle's atoms, whose slope is the field. In a polar (001) fluorite that line is fitted with a tail from each face, which falls to 31% a plane, so its field is the one that the middle would have without the faces' distortions. r²SCAN+rVV10's edges are those of a crystal that repeats the film's middle, on a Γ-centred mesh and without spin–orbit coupling. Each other method's edges are those, moved by its difference from r²SCAN+rVV10 in the bulk. r²SCAN+rVV10, PBEsol, LDA and RPBE, whose gaps are too small, are each self-consistent in the whole stack, as is TASK, whose gap is wider. The values with HSE06's edges keep r²SCAN+rVV10's potential and Fermi level in the stack. The polarisation is the Berry phase of the crystal that repeats the middle, and the displacement field adds the electrons' response to the film's field, by PBEsol's optical permittivity. A layer's offset is null where it lacks a fifth or more of the bulk's anions. A contact is a pair within 1.2 times the sum of its covalent radii, and isn't a bond where anions lie between two metals.", "known_errors": "These ideal interfaces miss our marks against measured ones, which are rough, oxidised and full of defects. Our 52 barriers with HSE06's edges are a mean of 0.6 eV (28%) off, counting three that we couldn't calculate as wholly wrong, and their changes between electrodes 0.47 eV (94%), with 71% of signs right. In GaN the Fermi level always came out too near the valence band, by up to 1.2 eV. In our own tests, HSE06 in the whole stack differed from its edges alone by a mean of 0.15 eV, and by up to 0.7 (25%). An electrode twice as thick moved two stacks' barriers by up to 0.07 eV (3%), and Quantum ESPRESSO matched VASP's PBEsol barriers to a mean of 0.01 eV (under 1%). The barriers' changes on switching also miss our mark. Eight are a mean of 0.7 eV (130%) from measured ones, which is worse than guessing no change. SrRuO₃'s screening length on BaTiO₃ is 2.1 and 3.4 times two measured ones. An electrode twice as thick moved two stacks' changes by 0.05 eV (14 and 10%). The four built-in voltages that we checked against measurements were a mean of 1.3 V (about 190%) off, and two had the wrong sign. These energies have no measured values to be checked against. Faces of nearly the same energy can have very different barriers, and the search can miss a lower one. Between HfO₂, Hf₀.₅Zr₀.₅O₂ and ZrO₂ on one electrode, beyond the usual shift between those films, 30% of the barriers differed by over 0.25 eV (14% of their mean), and the worst by 2.5 eV, which can reverse the change on switching. So such a difference may come from the face that was found, and not from the film or electrode.", "numerical_checks": {"polarised_upwards": "The relaxation took 11 DFT points, and left a largest force of 0.028 eV/Å. With the faces' tails fitted, r²SCAN+rVV10's voltage across the film, as the top's barrier less the bottom's, is -0.73 V, where a plain line gives -0.67. A single point with spin ended with moments of up to 0.30 µB, on Ti, and an energy 0.251 eV a cell lower. A finer k-mesh moves PBEsol's barriers by up to 0.010 eV (0.2% of its gap), and the voltage across the film from -0.557 to -0.543 V (by 3%). Spin moves r²SCAN+rVV10's barriers by up to 0.059 eV (1.3% of its gap), and the voltage across the film from -0.726 to -0.660 V (by 9%).", "polarised_downwards": "The relaxation took 10 DFT points, and left a largest force of 0.036 eV/Å. With the faces' tails fitted, r²SCAN+rVV10's voltage across the film, as the top's barrier less the bottom's, is 0.72 V, where a plain line gives 0.58. A single point with spin ended with moments of up to 0.29 µB, on Ti, and an energy 0.354 eV a cell lower. A finer k-mesh moves PBEsol's barriers by up to 0.003 eV (0.1% of its gap), and the voltage across the film from 0.610 to 0.604 V (by 1%). Spin moves r²SCAN+rVV10's barriers by up to 0.027 eV (0.6% of its gap), and the voltage across the film from 0.717 to 0.706 V (by 1%)."}, "doubts": ["Some of these results are doubtful; see the notes after them."], "the_film's_bulk": {"lattice": "stress-free", "atoms_in_its_cell": 12, "that_cell's_r²SCAN+rVV10_edges_A": [5.245, 5.035, 5.057], "angles_deg": [90.0, 90.0, 90.0], "gaps_eV": {"r²SCAN+rVV10": 4.59, "PBEsol": 4.03, "LDA": 3.97, "RPBE": 4.14, "TASK": 5.33, "HSE06": 5.75}, "the_polar_phase's_r²SCAN+rVV10_polarisation_across_the_film_uC_per_cm2": 54.7, "its_PBEsol_optical_permittivity": 5.22}, "the_electrodes": {"crystal": "rock-salt TiN", "face": "Ti-ended TiN(111)", "r²SCAN+rVV10_bulk_a_b_c_A": [4.222, 4.222, 4.222], "principal_strains_to_fit_the_film_percent": [1.4, 1.2], "atomic_planes": 7, "atoms_in_its_first_plane": {"Ti": 10}}, "on_switching": {"about": "Each polarity has its own lowest interfaces, so these include any change in their bonding or registry, which a real electrode may not follow. The effective screening length is ε₀ times the barrier's change over the displacement field's, and is negative where that bonding outweighs the imperfect screening.", "the_bottom_electrode": {"electron_barrier_with_the_polarisation_pointing_away_less_towards_it_eV": {"r²SCAN+rVV10": 0.42, "PBEsol": 0.36, "LDA": 0.35, "RPBE": 0.38, "TASK": 0.49, "the_methods_agree_in_sign": "yes", "PBEsol_on_a_finer_k-mesh": 0.35, "r²SCAN+rVV10_with_spin": 0.37}, "r²SCAN+rVV10_effective_screening_length_A": 0.041}, "the_top_electrode": {"electron_barrier_with_the_polarisation_pointing_away_less_towards_it_eV": {"r²SCAN+rVV10": 1.03, "PBEsol": 0.81, "LDA": 0.75, "RPBE": 0.9, "TASK": 1.44, "the_methods_agree_in_sign": "yes", "PBEsol_on_a_finer_k-mesh": 0.79, "r²SCAN+rVV10_with_spin": 0.99}, "r²SCAN+rVV10_effective_screening_length_A": 0.1}, "built-in_voltage_as_the_top's_electron_barrier_less_the_bottom's_interpolated_to_no_displacement_field_V": {"r²SCAN+rVV10": -0.01, "PBEsol": 0.03, "LDA": 0.03, "RPBE": 0.0, "TASK": -0.13, "the_methods_agree_in_sign": "too close to tell"}, "mean_of_the_two_electron_barriers_upwards_less_downwards_eV": {"r²SCAN+rVV10": -0.3, "PBEsol": -0.22, "LDA": -0.2, "RPBE": -0.26, "TASK": -0.47, "the_methods_agree_in_sign": "yes"}, "energy_polarised_upwards_less_downwards_J_per_m2": {"r²SCAN+rVV10": -0.02, "PBEsol": 0.03, "LDA": 0.05, "RPBE": -0.02, "the_methods_agree_in_sign": "too close to tell", "PBEsol_on_a_finer_k-mesh": 0.04, "r²SCAN+rVV10_with_spin": 0.0}, "r²SCAN+rVV10_voltage_on_the_top_electrode_that_would_make_both_equally_stable_to_first_order_V": 0.03}, "what_the_change_does": {"about": "These are against the same capacitor with no change. The changed face was searched afresh, so they include any change in its reconstruction or registry, which can outweigh a small change's own effect. The O goes to O₂ at 0 K, with no zero-point energy or correction of the molecule's binding.", "without_the_change": "It stays polar, with 90% of the bulk's polarisation across its middle, though at a face it became distorted.", "polarised_upwards": {"outcome": "It stays polar, with 86% of the bulk's polarisation across its middle.", "shift_of_the_top's_electron_barrier_eV": {"r²SCAN+rVV10": -0.27, "PBEsol": -0.16, "LDA": -0.14, "RPBE": -0.22, "TASK": -0.55, "the_methods_agree_in_sign": "yes"}, "energy_of_the_change_eV_for_each_atom_removed": {"r²SCAN+rVV10": 5.72, "PBEsol": 5.38, "LDA": 5.93, "RPBE": 4.74, "the_methods_agree_in_sign": "yes", "PBEsol_on_a_finer_k-mesh": 5.38, "r²SCAN+rVV10_with_spin": 5.7}}, "polarised_downwards": {"outcome": "It stays polar, with 86% of the bulk's polarisation across its middle, though at a face it became distorted.", "shift_of_the_top's_electron_barrier_eV": {"r²SCAN+rVV10": 0.22, "PBEsol": 0.17, "LDA": 0.15, "RPBE": 0.18, "TASK": 0.25, "the_methods_agree_in_sign": "yes"}, "energy_of_the_change_eV_for_each_atom_removed": {"r²SCAN+rVV10": 5.74, "PBEsol": 5.35, "LDA": 5.88, "RPBE": 4.75, "the_methods_agree_in_sign": "yes", "PBEsol_on_a_finer_k-mesh": 5.34, "r²SCAN+rVV10_with_spin": 5.7}}}, "polarised_upwards": {"outcome": "It stays polar, with 86% of the bulk's polarisation across its middle.", "between_the_outermost_cation_planes_A": 17.46, "barriers_at_the_bottom_and_top_eV": {"HSE06's edges on r²SCAN+rVV10's line-up": {"for_electrons": [1.27, 0.54], "for_holes": [4.47, 5.2]}, "r²SCAN+rVV10": {"for_electrons": [0.85, 0.12], "for_holes": [3.73, 4.46]}, "PBEsol": {"for_electrons": [0.71, 0.15], "for_holes": [3.3, 3.86]}, "LDA": {"for_electrons": [0.68, 0.16], "for_holes": [3.28, 3.8]}, "RPBE": {"for_electrons": [0.74, 0.1], "for_holes": [3.38, 4.02]}, "TASK": {"for_electrons": [1.05, -0.05], "for_holes": [4.26, 5.36]}, "PBEsol_on_a_finer_k-mesh": {"for_electrons": [0.7, 0.16], "for_holes": [3.31, 3.85]}, "r²SCAN+rVV10_with_spin": {"for_electrons": [0.79, 0.13], "for_holes": [3.79, 4.45]}}, "upward_field_in_the_film_MV_per_cm": {"r²SCAN+rVV10": -4.2, "PBEsol": -3.2, "LDA": -3.0, "RPBE": -3.7, "TASK": -6.3}, "r²SCAN+rVV10_in_the_middle": {"upward_polarisation_of_its_structure_at_no_field_uC_per_cm2": 47.0, "upward_displacement_field_uC_per_cm2": 45.1, "strain_across_the_film_percent": 0.2}, "r²SCAN+rVV10_cation_planes_from_the_bottom": {"height_A": [0.0, 2.49, 5.03, 7.56, 10.09, 12.63, 15.18, 17.46], "cations'_offset_above_their_layer's_anions_A": [null, 0.24, 0.25, 0.25, 0.25, 0.25, 0.22, null], "that_offset_in_the_bulk_A": [0.29, 0.29, 0.29, 0.29, 0.29, 0.29, 0.29, 0.29], "states_at_the_Fermi_level_per_eV_and_cation": [0.22, 0.015, 0.0028, 0.0028, 0.015, 0.14, 0.2, 0.56], "nearest_phase_of_each_pair_of_neighbouring_layers": ["polar upwards", "polar upwards", "polar upwards", "polar upwards", "polar upwards", "polar upwards", "polar upwards, but distorted"], "cations'_mean_Bader_charge_e": [2.18, 2.67, 2.67, 2.67, 2.67, 2.66, 2.62, 1.19]}, "r²SCAN+rVV10_interfaces": {"bottom": {"outermost_cations_to_the_electrode's_first_plane_A": 2.76, "that_plane's_buckling_A": 0.17, "outermost_non-metals'_heights_beyond_those_cations_A": {"O": [1.38, 1.43, 1.48, 1.48, 1.64, 1.66]}, "contacts_from_the_film_to_the_electrode": [{"pair": "O–Ti", "per_nm2": 22.7, "shortest_and_mean_A": [2.07, 2.16]}, {"pair": "Zr–Ti", "per_nm2": 13.9, "shortest_and_mean_A": [2.89, 3.46]}, {"pair": "Hf–Ti", "per_nm2": 12.6, "shortest_and_mean_A": [2.92, 3.39]}], "Bader_charge_of_the_electrode's_nearer_half_e_per_nm2": 6.11, "outermost_non-metals'_mean_Bader_charges_e": {"O": -1.4}, "search": "PET-MAD relaxed 192 structures, and DFT tried 4. In J/m² over the chosen one they had 0.05, 0.00, 0.08, 0.08 in r²SCAN+rVV10, roughly, and -0.01, 0.00, 0.02, 0.09 on PET-MAD."}, "top": {"outermost_cations_to_the_electrode's_first_plane_A": 2.54, "that_plane's_buckling_A": 0.09, "contacts_from_the_film_to_the_electrode": [{"pair": "Zr–Ti", "per_nm2": 13.9, "shortest_and_mean_A": [2.86, 3.23]}, {"pair": "Hf–Ti", "per_nm2": 13.9, "shortest_and_mean_A": [2.88, 3.27]}], "the_film_is_reconstructed_here": "Its atoms under the outermost cations lie up to 0.6 Å from the bulk's sites.", "Bader_charge_of_the_electrode's_nearer_half_e_per_nm2": 0.56, "search": "Of 192 structures relaxed on PET-MAD, no other was distinct and low enough to try in DFT."}}, "r²SCAN+rVV10_structure": {"formula": "O90Hf24Zr24Ti40N30", "cell_A": [[5.245, 0.0, 0.0], [0.005, 15.105, 0.0], [0.242, 6.371, 29.852]], "only_these_atoms_are_printed": "those from 0.7 Å inside the outermost cations' planes to 3.7 Å outside", "atoms_x_y_z_A": "Ti 3.40 12.02 -2.86; Ti 0.79 10.50 -2.83; Ti 0.73 13.55 -2.82; Ti 0.76 4.50 -2.77; Ti 3.26 15.03 -2.76; Ti 3.40 2.91 -2.75; Ti 0.66 1.46 -2.73; Ti 3.36 5.97 -2.72; Ti 3.30 9.02 -2.70; Ti 0.76 7.49 -2.69; O 1.68 12.05 -1.66; O 4.31 10.61 -1.64; O 4.21 1.30 -1.48; O 1.44 14.99 -1.48; O 4.10 13.55 -1.43; O 1.46 9.09 -1.38; Hf 5.09 14.98 -0.06; Zr 2.55 2.40 -0.04; Zr 2.53 7.48 -0.03; Hf 5.17 4.90 0.00; Hf 5.19 9.82 0.03; Zr 2.60 12.49 0.09; Hf 2.45 15.01 17.43; Hf 2.48 4.95 17.43; Hf 2.39 10.04 17.43; Zr 5.08 2.30 17.47; Zr 5.02 7.28 17.48; Zr 5.11 12.36 17.50; Ti 3.59 6.33 19.95; Ti 0.96 10.84 19.96; Ti 0.95 4.81 19.97; Ti 3.60 3.28 19.98; Ti 3.57 12.34 19.99; Ti 0.98 13.87 20.00; Ti 1.01 1.76 20.02; Ti 3.64 0.27 20.03; Ti 1.00 7.83 20.04; Ti 3.61 9.34 20.04; N 4.45 4.80 21.07; N 1.84 3.30 21.08; N 1.83 6.30 21.10; N 1.82 12.35 21.10; N 4.48 13.84 21.11; N 4.46 10.86 21.11; N 4.50 1.79 21.13; N 1.88 0.25 21.14; N 4.49 7.82 21.14; N 1.87 9.36 21.14"}}, "polarised_downwards": {"outcome": "It stays polar, with 86% of the bulk's polarisation across its middle, though at a face it became distorted.", "between_the_outermost_cation_planes_A": 17.42, "barriers_at_the_bottom_and_top_eV": {"HSE06's edges on r²SCAN+rVV10's line-up": {"for_electrons": [0.85, 1.57], "for_holes": [4.89, 4.17]}, "r²SCAN+rVV10": {"for_electrons": [0.43, 1.14], "for_holes": [4.15, 3.43]}, "PBEsol": {"for_electrons": [0.35, 0.96], "for_holes": [3.66, 3.05]}, "LDA": {"for_electrons": [0.33, 0.91], "for_holes": [3.63, 3.05]}, "RPBE": {"for_electrons": [0.36, 1.0], "for_holes": [3.76, 3.12]}, "TASK": {"for_electrons": [0.56, 1.39], "for_holes": [4.75, 3.92]}, "PBEsol_on_a_finer_k-mesh": {"for_electrons": [0.35, 0.95], "for_holes": [3.66, 3.06]}, "r²SCAN+rVV10_with_spin": {"for_electrons": [0.41, 1.12], "for_holes": [4.17, 3.46]}}, "upward_field_in_the_film_MV_per_cm": {"r²SCAN+rVV10": 4.1, "PBEsol": 3.5, "LDA": 3.3, "RPBE": 3.6, "TASK": 4.8}, "r²SCAN+rVV10_in_the_middle": {"upward_polarisation_of_its_structure_at_no_field_uC_per_cm2": -47.2, "upward_displacement_field_uC_per_cm2": -45.3, "strain_across_the_film_percent": 0.2}, "r²SCAN+rVV10_cation_planes_from_the_bottom": {"height_A": [0.0, 2.31, 4.82, 7.36, 9.89, 12.42, 14.97, 17.42], "cations'_offset_above_their_layer's_anions_A": [null, -0.17, -0.25, -0.25, -0.25, -0.25, -0.23, null], "that_offset_in_the_bulk_A": [-0.29, -0.29, -0.29, -0.29, -0.29, -0.29, -0.29, -0.29], "states_at_the_Fermi_level_per_eV_and_cation": [0.33, 0.057, 0.013, 0.00087, 0.00033, 0.0031, 0.027, 0.48], "nearest_phase_of_each_pair_of_neighbouring_layers": ["distorted", "polar downwards", "polar downwards", "polar downwards", "polar downwards", "polar downwards", "polar downwards"], "cations'_mean_Bader_charge_e": [1.97, 2.54, 2.64, 2.67, 2.67, 2.67, 2.67, 1.59]}, "r²SCAN+rVV10_interfaces": {"bottom": {"outermost_cations_to_the_electrode's_first_plane_A": 2.64, "that_plane's_buckling_A": 0.19, "outermost_non-metals'_heights_beyond_those_cations_A": {"O": [1.26, 1.27, 1.28, 1.29, 1.44, 1.54]}, "contacts_from_the_film_to_the_electrode": [{"pair": "O–Ti", "per_nm2": 22.7, "shortest_and_mean_A": [2.08, 2.18]}, {"pair": "Hf–Ti", "per_nm2": 12.6, "shortest_and_mean_A": [2.87, 3.27]}, {"pair": "Zr–Ti", "per_nm2": 13.9, "shortest_and_mean_A": [2.89, 3.37]}], "the_film_is_reconstructed_here": "Its atoms under the outermost cations lie up to 0.9 Å from the bulk's sites.", "Bader_charge_of_the_electrode's_nearer_half_e_per_nm2": 5.87, "outermost_non-metals'_mean_Bader_charges_e": {"O": -1.41}, "search": "PET-MAD relaxed 192 structures, and DFT tried 4. In J/m² over the chosen one they had 0.00, 0.08, 0.08, 0.11 in r²SCAN+rVV10, roughly, and 0.00, 0.01, 0.04, 0.08 on PET-MAD."}, "top": {"outermost_cations_to_the_electrode's_first_plane_A": 2.69, "that_plane's_buckling_A": 0.03, "contacts_from_the_film_to_the_electrode": [{"pair": "Zr–Ti", "per_nm2": 13.9, "shortest_and_mean_A": [2.95, 3.37]}, {"pair": "Hf–Ti", "per_nm2": 13.9, "shortest_and_mean_A": [2.98, 3.39]}], "Bader_charge_of_the_electrode's_nearer_half_e_per_nm2": 0.08, "search": "Of 192 structures relaxed on PET-MAD, no other was distinct and low enough to try in DFT."}}, "r²SCAN+rVV10_structure": {"formula": "Hf24Zr24O90Ti40N30", "cell_A": [[5.245, 0.0, 0.0], [0.005, 15.105, 0.0], [-2.154, -5.51, 29.829]], "only_these_atoms_are_printed": "those from 0.7 Å inside the outermost cations' planes to 3.7 Å outside", "atoms_x_y_z_A": "N 2.83 7.49 -3.70; N 0.17 9.01 -3.69; Ti 3.71 15.08 -2.73; Ti 1.04 1.47 -2.70; Ti 1.06 13.56 -2.67; Ti 3.62 2.99 -2.67; Ti 1.08 7.51 -2.65; Ti 3.72 5.94 -2.64; Ti 1.00 4.52 -2.60; Ti 3.57 12.03 -2.58; Ti 3.67 8.98 -2.58; Ti 1.03 10.53 -2.54; O 1.94 15.08 -1.54; O 4.52 1.48 -1.44; O 4.42 13.74 -1.29; O 1.84 3.07 -1.28; O 1.87 12.06 -1.27; O 4.49 4.31 -1.26; Zr 2.70 4.96 -0.13; Hf 0.15 12.40 -0.03; Zr 2.69 10.06 -0.03; Hf 0.16 2.72 -0.01; Hf 0.05 7.69 0.02; Zr 3.03 14.99 0.18; Hf 0.10 0.02 17.40; Hf 0.06 10.10 17.41; Zr 2.74 2.47 17.41; Hf 0.10 5.03 17.42; Zr 2.73 12.57 17.43; Zr 2.69 7.49 17.43; Ti 4.16 8.04 20.10; Ti 1.54 9.53 20.10; Ti 4.13 11.04 20.10; Ti 4.13 14.09 20.10; Ti 1.52 0.50 20.10; Ti 4.14 1.99 20.10; Ti 1.50 6.53 20.11; Ti 1.50 12.57 20.11; Ti 1.50 3.51 20.12; Ti 4.11 5.02 20.13"}}, "notes_on_the_results": {"doubts": ["With the film polarised upwards, in r²SCAN+rVV10 a band edge at a face is within 0.3 eV of the Fermi level or past it, so carriers may spill into the film and screen it more than they would with the true gap.", "With the film polarised upwards, the top face's electron barrier hardly rises from PBEsol to r²SCAN+rVV10, though the gap does, so electrons in the film probably pin it, and its value with HSE06's edges may be too high.", "Spin moves one of its differences of energy by 0.25 eV a cell (by 1%), as is shown beside it."]}, "run_times": ["r²SCAN+rVV10 relaxation of the film's bulk crystal in VASP (12 atoms): 974 s on 32 vCPUs (AMD EPYC).", "r²SCAN+rVV10, PBEsol, LDA, RPBE, TASK band edges of the film's bulk crystal in VASP (12 atoms): 110 s on 32 vCPUs (AMD EPYC).", "HSE06 band edges of the film's bulk crystal in VASP (12 atoms): 2,856 s on 32 vCPUs (AMD EPYC).", "r²SCAN+rVV10 Berry phases and PBEsol optical permittivity of the film's bulk crystal in VASP (12 atoms): 1,084 s on 32 vCPUs (AMD EPYC).", "r²SCAN+rVV10 relaxation of an electrode's bulk crystal in VASP (8 atoms): 752 s on 16 vCPUs (AMD EPYC).", "r²SCAN+rVV10 relaxation and single points of a molecule in VASP (2 atoms): 313 s on 16 vCPUs (AMD EPYC).", "search for an interface's structure with the learned potential PET-MAD, 4 runs (136 to 142 atoms): 657 to 835 s each on 32 vCPUs (AMD EPYC).", "first relaxation of a capacitor with the learned potential PET-MAD, 10 runs (178 to 214 atoms): 17 to 47 s each on 8 vCPUs (AMD EPYC, Intel Xeon).", "r²SCAN+rVV10 relaxation of a capacitor in VASP, with steps from PET-MAD, 13 runs (178 to 214 atoms): 3,230 to 9,978 s each on 32 vCPUs (AMD EPYC, Intel Xeon).", "r²SCAN+rVV10 single point of a capacitor in VASP, with Bader charges by critic2, 3 runs (208 to 214 atoms): 1,792 to 2,504 s each on 32 vCPUs (AMD EPYC).", "PBEsol, LDA, RPBE single points of a capacitor in VASP, 3 runs (208 to 214 atoms): 2,601 to 3,146 s each on 32 vCPUs (AMD EPYC, Intel Xeon).", "PBEsol single point of a capacitor in VASP, 3 runs (208 to 214 atoms): 3,007 to 4,079 s each on 32 vCPUs (AMD EPYC).", "r²SCAN+rVV10 single point of a capacitor with spin in VASP, 3 runs (208 to 214 atoms): 4,106 to 9,025 s each on 32 vCPUs (AMD EPYC).", "TASK single point of a capacitor in VASP, 3 runs (208 to 214 atoms): 1,863 to 2,962 s each on 32 vCPUs (AMD EPYC).", "r²SCAN+rVV10 band edges and Berry phase of a crystal that repeats the film's middle in VASP, 3 runs (12 atoms): 75 to 99 s each on 32 vCPUs (AMD EPYC)."]}